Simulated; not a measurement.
{"material": "monolayer MoSi₂N₄ on VS₂", "family": "contacts to monolayer semiconductors", "design": {"channel": "MoSi2N4", "contact": "VS2", "face": null}, "system": "monolayer MoSi₂N₄ on VS₂", "channel": "MoSi₂N₄", "contact": "VS₂", "contact_structure": "1T", "contact_face": "(0001)", "method": "One unstrained sheet on a slab of the contact, relaxed in r²SCAN+rVV10 by our DFT code, with 0.1 eV of Gaussian smearing, from a structure that the learned potential PET-MAD had chosen and relaxed. The free sheet's HSE06 band edges, with spin–orbit shifts from r²SCAN in VASP, are placed by the electrostatic potential at the sheet's innermost atoms. The values are the cells' weighted mean.", "check_against_measurements": {"summary": "Against published spectra of 18 monolayers on clean conductors (such as those of Bruix et al.), hole barriers were 0.20 eV off (root mean square, and 0.64 at worst), and the change from one channel to another 0.13 eV off, while three monolayer transistors' electron barriers (Xing et al. and Liu et al.) were 0.16 to 0.63 eV under the calculated ones. The change from one contact to another is much less sure: in those spectra it was 0.23 eV off, no better than predicting no change (0.20), and in devices, mostly of thicker flakes that were calculated as one sheet, it was 0.34 eV off against 0.42, a gain that rests on one laboratory's series, with only 5 of 14 large calculated changes measured at half their size or more. One more measured contact gave no result, as its relaxation didn't settle. A later comparison, with one spectrum each of MoSSe, WSSe, PtTe₂, phosphorene, arsenene and PbI₂ (such as that of Sakano et al.), was worse: their hole barriers were 0.38 eV off (0.73 for phosphorene), and a change of channel 0.41 eV, against 0.73 for predicting none. Beyond those, only the dichalcogenides of Mo and W, PtSe₂, InSe and GaSe were compared. The other properties, the metallic compounds and most of the other contacts weren't.", "properties": {"electron barrier": {"bar": "missed, with an error of 0.23 eV in a change of contact in spectra, against 0.20 for predicting no change, though it met the bar in devices and, over all the spectra, for a change of channel", "least_change_taken_as_resolved": "0.45 eV"}, "hole barrier": {"bar": "missed, with an error of 0.23 eV in a change of contact in spectra, against 0.20 for predicting no change, though it met the bar in devices and, over all the spectra, for a change of channel", "least_change_taken_as_resolved": "0.45 eV"}}, "failed": {"a barrier's change between two contacts, against spectra": "an error in a change of 0.23 eV, against a bar of 0.40 and 0.20 for predicting no change, though it beat that against devices"}}, "limits": "This is an ideal, clean and static contact to an undoped sheet, unlike a metal that is evaporated straight onto one. The free sheet's edges are moved rigidly, which leaves out the contact's screening of the gap and the mixing of their states. Barriers read from transistors can be far lower. Only pure Fe, Co and Ni have spin, and no charge density wave is looked for, though a contact's free top layer can relax into one. The sheet can shift one thin slab's work function by up to about 0.3 eV.", "definitions": "The electron barrier is the sheet's conduction edge less the Fermi level, and the hole barrier the Fermi level less its valence edge. The spacing is between the two facing planes of atoms. The work of separation parts the two without letting either relax.", "free_sheet": {"structure": "MoSi₂N₄ type (α₁)", "lattice_A": [2.889, 2.889], "ionisation_energy_eV": 5.873, "electron_affinity_eV": 3.496}, "values": {"electron_barrier_eV": 1.915, "hole_barrier_eV": 0.462, "work_function_of_slab_underside_eV": 5.772, "vacuum_level_change_on_adding_sheet_eV": -0.366, "rigid_work_of_separation_J_per_m2": 0.314, "spacing_between_outer_planes_A": 3.266}, "cells": [{"contact_thickness": "2 layers", "contact_strains": [0.0291, 0.0291], "area_A2": 65.07, "weight": 1, "values": {"electron_barrier_eV": 1.915, "hole_barrier_eV": 0.462, "work_function_of_slab_underside_eV": 5.772, "vacuum_level_change_on_adding_sheet_eV": -0.366, "rigid_work_of_separation_J_per_m2": 0.314, "spacing_between_outer_planes_A": 3.266}, "largest_force_eV_per_A": 0.014, "structure_from_learned_potential": {"cell_A": [[8.668, 0.0, 0.0], [-4.334, 7.507, 0.0], [0.0, 0.0, 32.934]], "symbols": ["Mo", "N", "Si", "N", "N", "Si", "N", "Mo", "N", "Si", "N", "N", "Si", "N", "Mo", "N", "Si", "N", "N", "Si", "N", "Mo", "N", "Si", "N", "N", "Si", "N", "Mo", "N", "Si", "N", "N", "Si", "N", "Mo", "N", "Si", "N", "N", "Si", "N", "Mo", "N", "Si", "N", "N", "Si", "N", "Mo", "N", "Si", "N", "N", "Si", "N", "Mo", "N", "Si", "N", "N", "Si", "N", "S", "S", "S", "S", "S", "S", "S", "V", "V", "V", "V", "V", "V", "V", "S", "S", "S", "S", "S", "S", "S", "S", "S", "S", "S", "S", "S", "S", "V", "V", "V", "V", "V", "V", "V", "S", "S", "S", "S", "S", "S", "S"], "positions_A": [[0.426, 7.146, 22.433], [0.425, 8.815, 23.694], [0.425, 8.814, 25.428], [1.87, 7.981, 25.934], [0.425, 8.816, 21.175], [0.428, 8.815, 19.433], [1.872, 7.982, 18.945], [-1.018, 9.649, 22.433], [-1.02, 11.318, 23.694], [-1.02, 11.317, 25.428], [0.425, 10.483, 25.934], [-1.019, 11.319, 21.172], [-1.016, 11.319, 19.427], [0.427, 10.482, 18.944], [-2.464, 12.15, 22.431], [-2.465, 13.82, 23.694], [-2.464, 13.819, 25.428], [-1.019, 12.985, 25.934], [-2.466, 13.82, 21.172], [-2.466, 13.82, 19.428], [-1.019, 12.99, 18.945], [3.314, 7.146, 22.433], [3.314, 8.815, 23.694], [3.314, 8.814, 25.428], [4.759, 7.981, 25.934], [3.313, 8.816, 21.175], [3.316, 8.816, 19.433], [4.764, 7.985, 18.952], [1.87, 9.648, 22.433], [1.869, 11.317, 23.694], [1.87, 11.317, 25.428], [3.315, 10.483, 25.934], [1.87, 11.317, 21.175], [1.871, 11.316, 19.432], [3.315, 10.483, 18.944], [0.425, 12.15, 22.433], [0.424, 13.82, 23.695], [0.425, 13.819, 25.429], [1.87, 12.985, 25.934], [0.424, 13.821, 21.178], [0.424, 13.822, 19.437], [1.867, 12.986, 18.952], [6.204, 7.146, 22.434], [6.203, 8.816, 23.695], [6.204, 8.815, 25.429], [7.649, 7.981, 25.934], [6.205, 8.816, 21.177], [6.209, 8.816, 19.437], [7.652, 7.977, 18.952], [4.759, 9.649, 22.433], [4.759, 11.317, 23.694], [4.759, 11.317, 25.428], [6.204, 10.483, 25.934], [4.759, 11.317, 21.172], [4.762, 11.315, 19.426], [6.21, 10.482, 18.944], [3.316, 12.149, 22.433], [3.314, 13.819, 23.694], [3.314, 13.819, 25.429], [4.759, 12.986, 25.934], [3.314, 13.819, 21.177], [3.315, 13.816, 19.436], [4.757, 12.983, 18.944], [-0.002, 0.007, 15.623], [3.095, 1.09, 15.623], [0.616, 3.232, 15.629], [-1.849, 5.374, 15.622], [6.193, 2.157, 15.627], [3.716, 4.295, 15.629], [1.245, 6.449, 15.629], [1.241, 1.44, 14.205], [4.341, 2.52, 14.2], [1.86, 4.659, 14.203], [-0.617, 6.807, 14.205], [-1.23, 3.583, 14.2], [4.958, 5.73, 14.206], [6.808, 0.369, 14.201], [-0.615, 1.8, 12.789], [2.477, 2.871, 12.79], [0.004, 5.019, 12.79], [-2.474, 7.161, 12.79], [5.575, 3.945, 12.789], [3.1, 6.087, 12.79], [4.956, 0.726, 12.789], [0.0, 0.0, 9.834], [3.096, 1.072, 9.834], [0.619, 3.217, 9.834], [-1.857, 5.362, 9.834], [6.191, 2.145, 9.834], [3.715, 4.29, 9.834], [1.238, 6.434, 9.834], [1.238, 1.43, 8.42], [4.334, 2.502, 8.42], [1.857, 4.647, 8.42], [-0.619, 6.792, 8.42], [-1.238, 3.575, 8.42], [4.953, 5.719, 8.42], [6.81, 0.358, 8.42], [-0.619, 1.787, 7.0], [2.476, 2.86, 7.0], [0.0, 5.004, 7.0], [-2.476, 7.149, 7.0], [5.572, 3.932, 7.0], [3.096, 6.077, 7.0], [4.953, 0.715, 7.0]]}, "structure_after_dft": {"cell_A": [[8.668, 0.0, 0.0], [-4.334, 7.507, 0.0], [0.0, 0.0, 32.934]], "symbols": ["Mo", "N", "Si", "N", "N", "Si", "N", "Mo", "N", "Si", "N", "N", "Si", "N", "Mo", "N", "Si", "N", "N", "Si", "N", "Mo", "N", "Si", "N", "N", "Si", "N", "Mo", "N", "Si", "N", "N", "Si", "N", "Mo", "N", "Si", "N", "N", "Si", "N", "Mo", "N", "Si", "N", "N", "Si", "N", "Mo", "N", "Si", "N", "N", "Si", "N", "Mo", "N", "Si", "N", "N", "Si", "N", "S", "S", "S", "S", "S", "S", "S", "V", "V", "V", "V", "V", "V", "V", "S", "S", "S", "S", "S", "S", "S", "S", "S", "S", "S", "S", "S", "S", "V", "V", "V", "V", "V", "V", "V", "S", "S", "S", "S", "S", "S", "S"], "positions_A": [[0.436, 7.137, 22.4], [0.436, 8.805, 23.644], [0.436, 8.805, 25.379], [1.88, 7.971, 25.875], [0.437, 8.805, 21.156], [0.437, 8.805, 19.42], [1.882, 7.971, 18.925], [-1.008, 9.64, 22.4], [-1.009, 11.308, 23.644], [-1.009, 11.308, 25.378], [0.436, 10.473, 25.875], [-1.008, 11.308, 21.155], [-1.007, 11.308, 19.418], [0.437, 10.472, 18.926], [-2.453, 12.141, 22.399], [-2.454, 13.809, 23.644], [-2.454, 13.81, 25.378], [-1.009, 12.975, 25.875], [-2.454, 13.81, 21.155], [-2.455, 13.81, 19.418], [-1.009, 12.978, 18.927], [3.324, 7.137, 22.4], [3.325, 8.805, 23.644], [3.325, 8.805, 25.379], [4.77, 7.971, 25.875], [3.324, 8.805, 21.156], [3.326, 8.806, 19.42], [4.773, 7.973, 18.937], [1.88, 9.639, 22.4], [1.88, 11.307, 23.644], [1.88, 11.307, 25.379], [3.325, 10.473, 25.875], [1.881, 11.306, 21.156], [1.88, 11.306, 19.419], [3.326, 10.473, 18.926], [0.436, 12.141, 22.4], [0.435, 13.81, 23.644], [0.436, 13.81, 25.379], [1.88, 12.975, 25.875], [0.435, 13.81, 21.158], [0.435, 13.811, 19.423], [1.878, 12.975, 18.934], [6.214, 7.137, 22.401], [6.215, 8.805, 23.645], [6.214, 8.805, 25.379], [7.659, 7.971, 25.875], [6.216, 8.806, 21.159], [6.218, 8.805, 19.424], [7.661, 7.967, 18.935], [4.77, 9.639, 22.4], [4.77, 11.307, 23.644], [4.77, 11.307, 25.378], [6.214, 10.473, 25.875], [4.77, 11.306, 21.155], [4.771, 11.305, 19.418], [6.218, 10.472, 18.93], [3.325, 12.141, 22.4], [3.325, 13.809, 23.644], [3.325, 13.81, 25.379], [4.77, 12.975, 25.875], [3.325, 13.808, 21.158], [3.325, 13.807, 19.423], [4.768, 12.973, 18.929], [-0.085, 0.059, 15.683], [3.069, 1.139, 15.67], [0.683, 3.229, 15.714], [-1.899, 5.362, 15.59], [6.24, 2.172, 15.655], [3.772, 4.293, 15.676], [1.151, 6.416, 15.661], [1.25, 1.472, 14.24], [4.59, 2.614, 14.166], [2.021, 4.497, 14.227], [-0.943, 6.909, 14.316], [-0.938, 3.48, 14.175], [4.778, 5.928, 14.29], [6.536, 0.258, 14.318], [-0.601, 1.767, 12.824], [2.54, 2.85, 12.808], [0.013, 5.039, 12.909], [-2.571, 7.181, 12.791], [5.638, 3.975, 12.842], [3.024, 6.101, 12.829], [4.884, 0.713, 12.839], [0.0, 0.0, 9.906], [3.096, 1.072, 9.906], [0.619, 3.217, 9.906], [-1.857, 5.362, 9.906], [6.191, 2.145, 9.906], [3.715, 4.29, 9.906], [1.238, 6.434, 9.906], [1.238, 1.43, 8.496], [4.334, 2.502, 8.496], [1.857, 4.647, 8.496], [-0.619, 6.792, 8.496], [-1.238, 3.575, 8.496], [4.953, 5.719, 8.496], [6.81, 0.358, 8.496], [-0.619, 1.787, 7.075], [2.476, 2.86, 7.075], [0.0, 5.004, 7.075], [-2.476, 7.149, 7.075], [5.572, 3.932, 7.075], [3.096, 6.077, 7.075], [4.953, 0.715, 7.075]]}}], "notes_on_the_results": {"notes": ["the contact's top layer has distorted, by up to 0.34 Å, as in a charge density wave that fits this cell or by the sheet's pull, while the slab's bottom was held flat, so the barriers and the step in the vacuum level include any change that this makes in the contact", "in the slab's own method the sheet's valence edge lies at −0.06 eV from the Fermi level, so with 0.1 eV of smearing holes enter that band and hold the Fermi level there; the hole barrier uses HSE06's edge with its spin–orbit shift, which lies at −0.40 eV from that one"]}, "run_times": ["starting structure from the learned potential PET-MAD (105 atoms): 54 s on 16 vCPUs (Intel Xeon).", "r²SCAN+rVV10 relaxation in our DFT code (105 atoms): 968 s on 60 vCPUs (AMD EPYC).", "r²SCAN+rVV10 single point in our DFT code (105 atoms): 105 s on 60 vCPUs (AMD EPYC).", "r²SCAN+rVV10 single points on the whole and its two parts in our DFT code (105 atoms): 111 s on 60 vCPUs (AMD EPYC)."]}